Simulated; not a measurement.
{"formula": "La2Zn2O5", "space_group": "Pnma", "property": "point defect", "of": {"defect": "F on O's site", "site": ["O", "8d", 0.2143, 0.5174, 0.2878]}, "method": {"name": "r²SCAN supercell at one k-point, searched from several starting structures in PBEsol, corrected for its size, and set against HSE06's band edges", "program": "VASP 6.6.1, with our DFT code for the band edges and the permittivity, and pydefect 0.10.1 for the correction"}, "notes": ["The remaining notes are on the crystal's structure and ground state.", "The gap of an oxide of Zn, Cd, In or tetravalent Sn in r²SCAN is often half the real one."], "caution": "Some of these results are doubtful; see the notes after them.", "values": {"host_band_gap_eV": 3.4, "stable_charges": [1, -1], "transition_levels": [{"charges": "+1/-1", "above_valence_band_eV": 2.96, "below_conduction_band_eV": 0.44}], "formation_energy_with_fermi_level_at_valence_band_top_eV": {"+1": -0.97, "-1": 4.95}, "formation_energy_with_fermi_level_in_mid_gap_eV": 0.72, "growth_for_these_energies": {"favours_the_defect": "most", "chemical_potentials_from_elements_at_0_K_eV": {"F": -4.9, "O": -3.27}, "in_equilibrium_with": ["the phases into which the crystal would decompose, in its place", "elemental Zn", "solid La₂O₃ from the Materials Project", "solid ZnO from the Materials Project", "solid LaOF from the Materials Project"]}}, "structure": {"cell": {"a": 5.545, "b": 15.868, "c": 5.682}, "sites": [["La", "8d", 0.0288, 0.1133, 0.4882], ["Zn", "4a", 0, 0, 0], ["Zn", "4c", 0.0439, 0.25, 0.9487], ["O", "4c", 0.399, 0.25, 0.8775], ["O", "8d", 0.0353, 0.6415, 0.9189], ["O", "8d", 0.2143, 0.5174, 0.2878]], "relaxed_in": "r²SCAN", "starting_structure": "a calculated one from the Alexandria database"}, "ground_state": {"method": "r²SCAN", "program": "our DFT code", "energy_above_hull_meV_per_atom": 52, "magnetic_order": "none"}, "notes_on_the_results": {"notes": ["Charges from +1 to −1 were calculated, in a supercell of 144 atoms whose images lie 11.4 Å apart. There, at one mean-value k-point, away from Γ, VASP relaxed 13 defect structures with PBEsol, and then, with r²SCAN, the best at each charge that the defect held. A relaxation stops, often at its first step in the second functional, once it is predicted to gain under 4 meV more in the first or 8 meV in the second, and that gain is counted. One that runs out of steps may have up to 50 meV left. The size correction (after Kumagai and Oba) uses a static permittivity of 23 to 27 by axis. Of three sites it is on the one that is lowest at a charge of +1, by 0.09 and 0.32 eV in PBEsol. Its other charges were started only there, and on another site its levels may differ.", "Aligned by the mean electrostatic potential, HSE06's valence-band top lies 0.85 eV below r²SCAN's, and its conduction-band bottom 0.28 eV above r²SCAN's, whose gap is 2.26 eV with the supercell's settings. Unless it is said below, a deep level stays put while those edges move, so its depth changes by that edge's shift.", "The level (+1/−1) takes more than one electron at once (negative U), and there the charge 0 lies 0.43 eV higher by a hydrogen-like estimate.", "At a charge of +1, it has 2 Zn at 2.13 to 2.18 Å and 3 La at 2.48 to 2.77 Å, where O had 2 Zn at 2.01 to 2.04 Å and 3 La at 2.40 to 2.69 Å. At a charge of −1, it has 2 Zn at 2.13 to 2.24 Å and 3 La at 2.48 to 2.79 Å, where O had 2 Zn at 2.01 to 2.04 Å and 3 La at 2.40 to 2.69 Å, and one Zn atom has moved 1.1 Å off its site.", "These energies put the crystal 52 meV per atom above its competing phases of other formulas, so it is taken as level with them, which narrows the chemical potentials' range or fixes them.", "At a charge of −1 the extra electrons spread widely from each of the search's usual starting structures that settled in PBEsol, whose conduction band lies too low. So four distorted starting structures were relaxed again at a k-point where that band lies 0.60 eV higher. The lowest structure that kept those electrons localised was relaxed in r²SCAN at the usual k-point, and kept them there too.", "F₂ and O₂ are taken as no richer than at 1000 K and 1 bar, and all else is at 0 K. With the Fermi level less than 0.97 eV above the valence-band top its energy is below zero, so it would form until it had pushed the Fermi level back. No growth is in equilibrium with so unstable a crystal. Its own atoms' chemical potentials are on average 0.05 eV higher than those that are used, and one element's may be many times that, which would shift the formation energies, but not the levels.", "Only the nearest neighbours are listed, so longer bonds may be left out. HSE06 often makes so wide a gap too narrow, by a few tenths of an eV or, in the widest, by over 2 eV, so levels may lie further from one edge or both than is given, and one just inside the true gap may be missed. The edges' error also passes into the formation energies of charged states, and of those with a shallow or localised carrier."], "on_the_method": {"known_error": "Twenty donors' levels were 0.15 eV from measured ones on average, but the seven deeper than 0.1 eV were 0.4 off and the worst 1.4; formation energies were 0.5 eV off for Schottky and Frenkel pairs, nearly all in halides, and a like calculation of neutral oxygen vacancies was 0.8 eV off."}}, "run_times": {"this_property": ["Our DFT code, r²SCAN single point (36 atoms, 18 k-points): 64 s on 4 vCPUs (AMD EPYC 7R43).", "Our DFT code, HSE06 single point (36 atoms, 18 k-points): 6.5 min on 16 vCPUs (AMD EPYC).", "Our DFT code, r²SCAN single point with band energies (36 atoms, 36 k-points, bands at 4 k-points): 33 s on 4 vCPUs (Intel Xeon 6975P-C).", "Our DFT code, r²SCAN DFPT Γ-point phonons, permittivity and Born charges with their ground state (36 atoms, 32 k-points, further k-points of its own for the field's response): 10 s on one H100 GPU.", "pydefect, finite-size charge corrections, 15 runs: 2 to 6 s each on 4 vCPUs, summing to 51 s.", "Its runs, timed or not, include those on the perfect crystal, and any on an element, but not those behind its hull of competing phases."]}}